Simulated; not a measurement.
{"series": "V through sheets with two chalcogen vacancies, one in each face and as close as they can be", "what_changes": "the sheet", "about": "These values are gathered from the members' own records, and the series may have further members that aren't given here. A pair of members is compared in the methods that have both. The methods disagree on it if two put it in opposite orders, each by more than any stated margin, and it's otherwise too close to tell if one is within that margin. Signs are counted likewise. A percentage is null where the mean size is within the margin. Agreement between methods doesn't show that they're right.", "quantities": [{"quantity": "the barrier for one neutral atom to pass through, from where it lands on the upper face (0 where it falls into the opening; a low one can hide a deep trap, as it leaves out the energy to get away), in eV", "methods_and_checks": ["Plane-wave PAW DFT in our DFT code, on a neutral, free-standing sheet. r²SCAN+rVV10 (in TaS₂ and NbS₂, rev-vdW-DF2) relaxed the minima and paths, which the learned potential PET-MAD-S 1.6 proposed, and the other functionals are single points at its structures. The barriers are unchecked, as we found no measured one for a metal's passage through a known opening. Against related measurements, mostly on supported sheets or bulk crystals, r²SCAN+rVV10 missed two of our marks. Taking a top under the free atom's energy plus 0.3 eV as passable, it gave 4 of 5 reported outcomes (3 of them inferred with DFT's help), but not the only one that was blocked, Au at bilayer silica. For K on graphene it gave a binding 46% (0.46 eV) stronger, and a height just over 7% lower, than those on graphite, against marks of 25% and 7%. It met our marks on 6 bond lengths in graphene's holes (1.2% off on average; 4 are EXAFS fits of N-doped carbon powders) and on adatoms' sites and magnetism (5 of 6 right, but not Co's site). The search can miss a lower path or minimum. A second one, with other random starts and twice the effort, moved 5 of 58 random cases' barriers by over 0.1 eV: one down by 0.4 eV (53%), and four up by 8 to 14%. Another learned potential led DFT to a barrier over 0.1 eV lower in 2 of 27 (by 4 to 5%), and to such a deeper minimum in 1 of 28 (by 7% of its binding). Cells about twice as large moved 10 barriers by 0.05 eV on average (1.5% of their mean, but 45% of the smallest), and their binding energies by up to 7%, though the cases that depend most on the k-mesh weren't among them. In 4 cases VASP, on the same structures, differed by up to 0.02 eV in the barrier (at most 8%) and up to 0.13 eV in the binding energy (29% of that one)."], "members": [{"member": "monolayer 1H-MoSe₂", "note": "In r²SCAN+rVV10 the opening holds the atom 1.8 eV more tightly than the perfect sheet does, so getting away costs more than passing.", "r²SCAN+rVV10": 1.55, "HSE06+rVV10": 1.84, "rev-vdW-DF2": 1.36, "RPBE": 1.59}, {"member": "monolayer 1H-MoS₂", "r²SCAN+rVV10": 2.68, "HSE06+rVV10": 3.02, "rev-vdW-DF2": 2.33, "RPBE": 2.66}, {"member": "monolayer 1H-MoTe₂", "note": "In r²SCAN+rVV10 the opening holds the atom 2.1 eV more tightly than the perfect sheet does, so getting away costs more than passing.", "r²SCAN+rVV10": 0.78, "HSE06+rVV10": 0.6, "rev-vdW-DF2": 0.92, "RPBE": 0.87}, {"member": "monolayer 1H-NbS₂", "rev-vdW-DF2": 1.83, "r²SCAN+rVV10": 2.4, "RPBE": 2.09}, {"member": "monolayer 1H-TaS₂", "note": "In rev-vdW-DF2 the cell's moment is 2 μB at the upper landing and 0 at the top, so the barrier assumes that the spin changes freely on the way.", "rev-vdW-DF2": 2.01, "r²SCAN+rVV10": 2.48, "RPBE": 2.31}, {"member": "monolayer 1H-WSe₂", "r²SCAN+rVV10": 1.98, "HSE06+rVV10": 2.28, "rev-vdW-DF2": 1.73, "RPBE": 1.97}, {"member": "monolayer 1H-WS₂", "r²SCAN+rVV10": 3.28, "HSE06+rVV10": 3.62, "rev-vdW-DF2": 2.96, "RPBE": 3.33}, {"member": "monolayer 1T-HfSe₂", "note": "From above the atom can stop at a height of 1.8 Å, but a way that never rises more than 0.1 eV above that leads on to a minimum that is 0.08 eV lower, in r²SCAN+rVV10 on the coarser k-mesh, if the spin changes freely. So that minimum is taken as the landing. The top is a crossing of two electronic states, and not a smooth saddle. Other functionals would put that crossing elsewhere, so their single points there are probably too low. The finer k-mesh moved r²SCAN+rVV10's barrier from 1.09 to 1.33 eV, so it probably depends on the cell's size too. On that mesh the guest leaves a band partly filled, which at this coverage costs an energy that a lone atom wouldn't pay. ", "r²SCAN+rVV10": 1.33, "HSE06+rVV10": 1.24, "rev-vdW-DF2": 0.83, "RPBE": 1.04}, {"member": "monolayer 1T-HfS₂", "r²SCAN+rVV10": 1.96, "HSE06+rVV10": 1.86, "rev-vdW-DF2": 1.5, "RPBE": 1.74}, {"member": "monolayer 1T-PtSe₂", "note": "A trap lies on the path, out of which the atom has to climb about 1.8 eV in r²SCAN+rVV10, more than the barrier from above. In r²SCAN+rVV10 the opening holds the atom 2.3 eV more tightly than the perfect sheet does, so getting away costs more than passing. The finer k-mesh moved r²SCAN+rVV10's barrier from 0.84 to 0.58 eV, so it probably depends on the cell's size too.", "r²SCAN+rVV10": 0.58, "HSE06+rVV10": 0.53, "rev-vdW-DF2": 0.49, "RPBE": 0.41}, {"member": "monolayer 1T-PtS₂", "note": "A trap lies on the path, out of which the atom has to climb about 2.3 eV in r²SCAN+rVV10, more than the barrier from above. The finer k-mesh moved r²SCAN+rVV10's barrier from 0.70 to 0.53 eV, so it probably depends on the cell's size too. ", "r²SCAN+rVV10": 0.53, "HSE06+rVV10": 0.47, "rev-vdW-DF2": 0.51, "RPBE": 0.41}, {"member": "monolayer 1T-SnS₂", "note": "A trap lies on the path, out of which the atom has to climb about 1.7 eV in r²SCAN+rVV10, more than the barrier from above. In r²SCAN+rVV10 the cell's moment is 1 μB at the upper landing and 3 at the top, so the barrier assumes that the spin changes freely on the way. On that mesh the guest leaves a band partly filled, which at this coverage costs an energy that a lone atom wouldn't pay.", "HSE06+rVV10": 0.96, "rev-vdW-DF2": 1.45, "RPBE": 1.31}, {"member": "monolayer 1T-TiS₂", "note": "In r²SCAN+rVV10 the cell's moment is 1 μB at the upper landing and 5 at the top, so the barrier assumes that the spin changes freely on the way. ", "r²SCAN+rVV10": 1.15, "HSE06+rVV10": 1.11, "rev-vdW-DF2": 0.9, "RPBE": 1.05}]}, {"quantity": "the atom's binding energy in the deepest minimum that was found at the opening with the sheet's atoms in their places, from the free atom (positive where it binds), in eV", "methods_and_checks": ["Plane-wave PAW DFT in our DFT code, on a neutral, free-standing sheet. r²SCAN+rVV10 (in TaS₂ and NbS₂, rev-vdW-DF2) relaxed the minima and paths, which the learned potential PET-MAD-S 1.6 proposed, and the other functionals are single points at its structures. The barriers are unchecked, as we found no measured one for a metal's passage through a known opening. Against related measurements, mostly on supported sheets or bulk crystals, r²SCAN+rVV10 missed two of our marks. Taking a top under the free atom's energy plus 0.3 eV as passable, it gave 4 of 5 reported outcomes (3 of them inferred with DFT's help), but not the only one that was blocked, Au at bilayer silica. For K on graphene it gave a binding 46% (0.46 eV) stronger, and a height just over 7% lower, than those on graphite, against marks of 25% and 7%. It met our marks on 6 bond lengths in graphene's holes (1.2% off on average; 4 are EXAFS fits of N-doped carbon powders) and on adatoms' sites and magnetism (5 of 6 right, but not Co's site). The search can miss a lower path or minimum. A second one, with other random starts and twice the effort, moved 5 of 58 random cases' barriers by over 0.1 eV: one down by 0.4 eV (53%), and four up by 8 to 14%. Another learned potential led DFT to a barrier over 0.1 eV lower in 2 of 27 (by 4 to 5%), and to such a deeper minimum in 1 of 28 (by 7% of its binding). Cells about twice as large moved 10 barriers by 0.05 eV on average (1.5% of their mean, but 45% of the smallest), and their binding energies by up to 7%, though the cases that depend most on the k-mesh weren't among them. In 4 cases VASP, on the same structures, differed by up to 0.02 eV in the barrier (at most 8%) and up to 0.13 eV in the binding energy (29% of that one)."], "members": [{"member": "monolayer 1H-MoSe₂", "r²SCAN+rVV10": 3.74, "HSE06+rVV10": 3.6, "rev-vdW-DF2": 4.13, "RPBE": 3.37}, {"member": "monolayer 1H-MoS₂", "r²SCAN+rVV10": 3.82, "HSE06+rVV10": 3.75, "rev-vdW-DF2": 4.11, "RPBE": 3.37}, {"member": "monolayer 1H-MoTe₂", "r²SCAN+rVV10": 3.96, "HSE06+rVV10": 3.59, "rev-vdW-DF2": 4.53, "RPBE": 3.75}, {"member": "monolayer 1H-NbS₂", "note": "In rev-vdW-DF2 a minimum with an atom of the sheet out of its place lies 0.08 eV deeper. In rev-vdW-DF2 a minimum away from the opening lies 0.06 eV deeper. In its deepest minimum the guest has taken the site of one Nb, which it has pushed 1.7 Å away. That minimum still counts, as that atom keeps at least half of its bonds.", "rev-vdW-DF2": 5.34, "r²SCAN+rVV10": 4.76, "RPBE": 4.58}, {"member": "monolayer 1H-TaS₂", "rev-vdW-DF2": 5.06, "r²SCAN+rVV10": 4.74, "RPBE": 4.34}, {"member": "monolayer 1H-WSe₂", "r²SCAN+rVV10": 3.46, "HSE06+rVV10": 3.22, "rev-vdW-DF2": 3.81, "RPBE": 3.06}, {"member": "monolayer 1H-WS₂", "r²SCAN+rVV10": 3.5, "HSE06+rVV10": 3.3, "rev-vdW-DF2": 3.79, "RPBE": 3.04}, {"member": "monolayer 1T-HfSe₂", "note": "The top is a crossing of two electronic states, and not a smooth saddle. Other functionals would put that crossing elsewhere, so their single points there are probably too low. The finer k-mesh moved r²SCAN+rVV10's barrier from 1.09 to 1.33 eV, so it probably depends on the cell's size too. On that mesh the guest leaves a band partly filled, which at this coverage costs an energy that a lone atom wouldn't pay. ", "r²SCAN+rVV10": 3.85, "HSE06+rVV10": 3.53, "rev-vdW-DF2": 3.91, "RPBE": 3.37}, {"member": "monolayer 1T-HfS₂", "r²SCAN+rVV10": 3.91, "HSE06+rVV10": 3.62, "rev-vdW-DF2": 4.03, "RPBE": 3.45}, {"member": "monolayer 1T-PtSe₂", "note": "In r²SCAN+rVV10 a minimum with an atom of the sheet out of its place lies 1.01 eV deeper. The finer k-mesh moved r²SCAN+rVV10's barrier from 0.84 to 0.58 eV, so it probably depends on the cell's size too.", "r²SCAN+rVV10": 5.27, "HSE06+rVV10": 4.8, "rev-vdW-DF2": 5.32, "RPBE": 4.46}, {"member": "monolayer 1T-PtS₂", "note": "In r²SCAN+rVV10 a minimum with an atom of the sheet out of its place lies 1.58 eV deeper. The finer k-mesh moved r²SCAN+rVV10's barrier from 0.70 to 0.53 eV, so it probably depends on the cell's size too. ", "r²SCAN+rVV10": 5.0, "HSE06+rVV10": 4.72, "rev-vdW-DF2": 4.98, "RPBE": 4.28}, {"member": "monolayer 1T-SnS₂", "note": "In r²SCAN+rVV10 a minimum with an atom of the sheet out of its place lies 0.5 eV deeper. On that mesh the guest leaves a band partly filled, which at this coverage costs an energy that a lone atom wouldn't pay.", "r²SCAN+rVV10": 5.32, "HSE06+rVV10": 4.93, "rev-vdW-DF2": 5.48, "RPBE": 4.76}, {"member": "monolayer 1T-TiS₂", "note": "In r²SCAN+rVV10 a minimum with an atom of the sheet out of its place lies 0.26 eV deeper. In its deepest minimum the guest has opened a bond of the sheet, and pushed one S 1.9 Å from its site. That minimum still counts, as each atom keeps at least half of its bonds. ", "r²SCAN+rVV10": 4.36, "HSE06+rVV10": 4.13, "rev-vdW-DF2": 4.83, "RPBE": 4.14}]}]}